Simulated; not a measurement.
{"formula": "NaAgCuF6", "space_group": "P4_2nm", "property": "effective masses", "method": {"name": "r²SCAN without spin–orbit coupling or phonons, as the bare bands' conductivity masses, averaged over each edge's carriers at 300 K", "program": "The DFT code and BoltzTraP2 26.3.1", "known_error": "We have no test on magnets or on bands as narrow as its holes', whose masses depend strongly on the functional, and whose real carriers often hop as small polarons."}, "notes": ["A carrier's mass is the harmonic mean over directions.", "The distance to the next band is the least at one k-point, among the states within 0.1 eV of the edge.", "The moments are held in their order, which a real crystal may have lost at 300 K. Another order, even of nearly the same energy, can halve or double a heavy mass.", "The remaining notes are on the crystal's structure and ground state.", "r²SCAN can choose the wrong magnetic order, or give one to a crystal that really has none."], "caution": "Some of these results are doubtful; see the notes after them.", "values": {"electron_mass_mₑ": 1.8, "electron_masses_by_direction_mₑ": {"in the ab plane": 1.2, "along c": 48}, "electron_density_of_states_mass_mₑ": 3.2, "effective_density_of_conduction_states_at_300_K_per_cm3": 1.4e+20, "conduction_bottom_at": "M", "distance_to_the_next_conduction_band_of_its_spin_eV": 0.49, "hole_mass_mₑ": 6.1, "hole_masses_by_direction_mₑ": {"in the ab plane": 4.7, "along c": 17}, "hole_density_of_states_mass_mₑ": 9.7, "effective_density_of_valence_states_at_300_K_per_cm3": 7.5e+20, "valence_top_at": "R", "distance_to_the_next_valence_band_of_its_spin_eV": 0.26}, "structure": {"cell": {"a": 4.83, "c": 9.896}, "sites": [["Na", "2a", 0, 0, 0], ["Ag", "2a", 0, 0, 0.3272], ["Cu", "2a", 0, 0, 0.6651], ["F", "4c", 0.1821, 0.1821, 0.5228], ["F", "4c", 0.1949, 0.1949, 0.8099], ["F", "4c", 0.2269, 0.2269, 0.1677]], "relaxed_in": "r²SCAN", "starting_structure": "a calculated one from the Alexandria database"}, "ground_state": {"method": "r²SCAN", "program": "dft", "energy_above_hull_meV_per_atom": 21, "magnetic_order": "antiferromagnetic"}, "notes_on_the_results": {"notes": ["The gap of these bands, 0.31 eV, is well under HSE06's, 2.17, but HSE06 can overstate the gaps of such compounds, so either may be the nearer.", "The real crystal may be a metal, without these band edges.", "The remaining notes are on the crystal's structure and ground state.", "Without a U, the gap in r²SCAN of a compound with moments on an open d shell can be several times too narrow."]}, "run_times": {"this_property": ["r²SCAN single point with band energies, 5 runs (18 atoms, 192 k-points, spin-polarised): from 21 s (bands at 248 k-points) to 39 s (bands at 320 k-points) on 16 vCPUs, summing to 2.5 min.", "BoltzTraP2, band interpolation and Boltzmann transport (18 atoms, 6 bands, 503 irreducible k-points): 5 s on 4 vCPUs (Intel Xeon).", "Together these used 40 vCPU-minutes."]}}